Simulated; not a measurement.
{"formula": "Mg(OH)2", "space_group": "P-3m1", "property": "relaxed structure and formation energy", "method": {"name": "r²SCAN+rVV10", "program": "dft", "known_error": "On layered crystals in our tests, it missed measured formation enthalpies by 0.08 eV per atom and volumes by 1.9% on average. Its competing phases and elements may have used any of our builds. Put on one zero, their energies agreed within 0.13 meV per atom in nine of ten, but about one magnetic run in fifty ended in another state."}, "notes": ["A learned potential took the relaxation's first steps, and DFT finished it. No distortion of lower symmetry was looked for, except any that an order of spins or orbitals brings, so the crystal may be unstable against one.", "The hull is built from a list of measured and predicted phases of these elements, in the same method. Most of those were relaxed by a learned potential and then loosely by DFT, which in a few left the potential's cell as it was.", "The formation energy leaves out zero-point energy, which matters with so much hydrogen.", "The formation energy is relative to hcp Mg, O₂ molecules and H₂ molecules.", "The gap in r²SCAN+rVV10 is typically 20 to 30% too narrow, by our tests."], "structure": {"cell": {"a": 3.134, "c": 4.612}, "sites": [["Mg", "1a", 0, 0, 0], ["O", "2d", "1/3", "2/3", 0.2249], ["H", "2d", "1/3", "2/3", 0.4333]], "relaxed_in": "r²SCAN+rVV10", "before_relaxation": {"source": "a measured one from the Crystallography Open Database", "space_group": "P-3m1", "cell": {"a": 3.142, "c": 4.766}, "sites": [["Mg", "1a", 0, 0, 0], ["O", "2d", "1/3", "2/3", 0.2216], ["H", "2d", "1/3", "2/3", 0.4303]]}}, "values": {"formation_energy_eV_per_atom": -1.908, "energy_above_hull_meV_per_atom": 0, "cohesive_energy_eV_per_atom": 4.35, "band_gap_eV": 5.25, "gap_is_direct": true, "least_direct_gap_eV": 5.25, "density_g_per_cm3": 2.47, "volume_Å3_per_atom": 7.85, "magnetic_order": "none", "dimensions_of_bonding": 2, "is_polar": false, "nearest_neighbours_Å": {"O–H": 0.96, "Mg–O": 2.09}, "neighbours": {"Mg": "6 O at 2.09 Å [MgO₆ octahedron, angles 83 to 97°]", "O": "1 H at 0.96 Å and 3 Mg at 2.09 Å", "H": "1 O at 0.96 Å, facing 3 O at 2.40 Å (O–H···O 131°)"}, "shortest_distances_of_other_pairs_Å": {"Mg–Mg": 3.13}, "lowest_mixture_of_other_formulas": [{"formula": "Mg5O(OH)8", "space_group": "P-3m1", "share_of_atoms": 0.88, "formation_energy_eV_per_atom": -2.0, "structure_is_from": "the Materials Project"}, {"formula": "H2O", "space_group": "R-3", "share_of_atoms": 0.12, "formation_energy_eV_per_atom": -1.067, "structure_is_from": "the Materials Project"}], "energy_above_that_mixture_meV_per_atom": -21}, "measured": ["Measured at an unlisted temperature: a = 3.142 Å and c = 4.766 Å (Neues Jahrbuch für Mineralogie. Monatshefte, page 137, 1967; COD 1000054). The relaxed volume is 3.7% smaller. In the measured cell, the relaxed fractional coordinates put every atom within 0.02 Å of its measured place.", "The measured enthalpy of formation is −1.916 eV per atom, at 298 K, taken here to be of the form with space group P-3m1 (quoted on the web site sci.rmutp.ac.th).", "The measured bulk modulus is 39.6 GPa, at room temperature, by x-ray diffraction under pressure, on a powder (Xia et al., American Mineralogist, 1998).", "The measured heat capacity is 15.4 J/(K·mol of atoms), at 298 K (quoted by the CRC Handbook of Chemistry and Physics, 2000).", "The measured standard entropy is 12.64 J/(K·mol of atoms), at 298 K, from a thermochemical table (quoted by the CRC Handbook of Chemistry and Physics, 2000).", "The measured linear thermal expansion is (22.5 ± 2.2) × 10⁻⁶/K, at room temperature, by x-ray diffraction, on a powder (Redfern and Wood, American Mineralogist, 1992).", "The measured linear thermal expansion is (79.6 ± 8) × 10⁻⁶/K, along c, from 293 to 583 K, by x-ray diffraction, on a powder (Redfern and Wood, American Mineralogist, 1992). Expansion usually quickens as a crystal warms, so a value that takes in higher temperatures tends to lie above the one at 300 K.", "The measured highest infrared-active phonon that isn't an LO mode is 3698 cm⁻¹, at 295 K, by infrared spectroscopy (quoted by Mockenhaupt, thesis, 1999).", "The measured refractive index is 1.581, for light polarised along c, on a powder (Swanson et al., NBS Circular 539, 1956).", "The measured refractive index is 1.561, for light polarised in the basal plane, on a powder (Swanson et al., NBS Circular 539, 1956).", "The measured quadrupole coupling of its Mg atoms is 3.09 MHz, for ²⁵Mg, by nuclear magnetic resonance (quoted by Zhou et al., ACS Earth and Space Chemistry, 2017).", "The measured isotropic chemical shift of its Mg atoms is 11.8 ppm, relative to aqueous MgCl₂, by NMR (quoted by Zhou et al., ACS Earth and Space Chemistry, 2017).", "The measured elastic constants are C₁₁ = 156.7 GPa, C₁₂ = 44.4 GPa, C₁₃ = 12 ± 1.5 GPa, C₃₃ = 46.3 GPa and C₄₄ = 21.7 GPa, at room temperature, by Brillouin scattering, on a single crystal (Xia et al., American Mineralogist, 1998).", "A measured enthalpy of formation is usually for about 298 K, and from the elements in their standard states. It includes zero-point motion and the heat that the compound and its elements take up from 0 K, which a calculated formation energy leaves out.", "Measured: cohesive energy 2007 kJ/mol (standard enthalpy of atomisation).", "Measured: cohesive energy 2005.9 kJ/mol (298.15 K, atomisation enthalpy at 298 K).", "Measured: cohesive energy 2007 kJ/mol (standard enthalpy of atomization).", "Measured: density 2.39 g/cm³ (brucite, given as specific gravity).", "Measured: density 2.37 g/cm³ (brucite, 298 K).", "Measured: density 2.4 g/cm³ (293 K).", "Measured: formation enthalpy -1.9164 eV/atom (brucite, 298 K, calorimetry).", "Measured: formation enthalpy -924.8 kJ/mol (298.15 K, assessed experimental reference value).", "Measured: formation enthalpy -924.66 kJ/mol (brucite, 298.15 K).", "Measured: volume 8.20 Å³/atom (diffraction).", "Measured: volume 8.15 Å³/atom (diffraction)."], "notes_on_the_results": {"notes": ["Through its 6 O, Mg shares edges with 6 Mg.", "The strongest bonds, judged by their lengths, form layers, and the shortest contact between those is H–H at 1.91 Å. Between atoms other than H it is O–O at 3.12 Å.", "Learned potentials relaxed some other structures of this formula and put them higher, and DFT didn't calculate them, so one may still be lower. The nearest are in space groups Pnma and P2_12_12_1, and are estimated to lie about 50 and 90 meV per atom higher.", "The relaxed crystal is itself among the listed phases, one from the Materials Project, and the Materials Project or the COD lists a sample in its space group.", "No moments survive from a start with parallel spins.", "The band gap is direct, at Γ."]}, "run_times": {"relaxation_and_ground_state": ["r²SCAN+rVV10 single point (5 atoms, 245 k-points, spin-polarised): 9 s on 4 vCPUs (Intel Xeon).", "r²SCAN+rVV10 relaxation, 2 runs (5 atoms): 9 s (245 k-points, 8 steps) and 12 s (1,176 k-points, 2 steps) on 4 vCPUs (Intel Xeon).", "r²SCAN+rVV10 single point with band energies, 2 runs (5 atoms, 288 k-points): 8 s (bands at 4 k-points) and 14 s (bands at 192 k-points) on 4 vCPUs (Intel Xeon).", "Together these used 3.5 vCPU-minutes."]}}